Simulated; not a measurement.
{"step": "BH3* → BH2* + H*", "covered_by": "Cl*, 6 in the cell, or 5.6 a nm²", "face": "Rh(211)", "about": "Part of a network of reactions for the thermal atomic layer deposition of Rh on itself. The slab was cut from the crystal at rev-vdW-DF2's lattice (a = 3.811 Å), and is 8.4 Å thick, with its lowest 50% of atoms held. It has (111) terraces three atoms wide, between (100) steps. In rev-vdW-DF2's tests of this slab with Cl, CO and an adatom, a finer k-mesh than the energies' moved an energy of adsorption by up to 0.02 eV (1.3%), a wider cell (where the site was the same) by 0.006 eV (0.4%), and more held layers by 0.03 eV (1.7%), where the percentages are of those energies' mean size. The clean slab has no moment in rev-vdW-DF2, but r²SCAN+rVV10 has a magnetic state that is 2 meV an atom lower, which isn't used.", "method": "Plane-wave PAW DFT in our DFT code. rev-vdW-DF2 made the structures and vibrations, from starts that learned potentials proposed, and r²SCAN+rVV10, optB88-vdW and RPBE are single points on those structures. optB88-vdW is close kin to rev-vdW-DF2, so their agreement shows little. RPBE has no dispersion, so it binds large fragments too weakly, to the slab and to each other. A star marks what is adsorbed. Energies are electronic, with no zero-point energy unless they say so. PET-MAD ran with D3 dispersion. The slab is Rh72, with its lowest 36 atoms held, in a cell of 1.07 nm² by 25 Å, with a dipole correction. Its k-mesh is 2×2 shifted for structures and 3×3 for energies, which are extrapolated from a Gaussian smearing of 0.2 eV. Each energy had a search for lower electronic states. rev-vdW-DF2's also tested for a magnet, and the other methods have spin only where it found one. In a bond or a structure the slab's atoms are marked (s) and the layer's (l), and z is from the slab's highest atom under the layer alone. Atoms count as bonded within 1.22 times the sum of their covalent radii plus 0.1 Å, and hollows of different stacking aren't told apart. Wavenumbers are with the slab held still, so by the reduced mass the stretch of a bond to one of its atoms is too low, by up to about half where that atom is much the lighter. The layer is held still too, so the stretch of a heavy atom's bond to one of its light atoms can be several times too low. The layer's copies are spectators, and whatever the equation names is added to them. Every structure has that same count, which stay whole on the slab but are arranged anew, and its energy is taken against the layer alone, as its own search arranged it, which needn't be the lowest way. What is added can squeeze the spectators into the rest of a small cell, which can cost more than on a wide face at this coverage. Only a metal atom that is added, bare or in a complex, may bond to spectators, and not if one of its ligands is their like. Any other bond to one counts as another species, and so as another step. Whether such a layer would form, or last at a process's temperature, isn't tested here. Each reactant and product is at its lowest found, in a cell of its own with the whole layer.", "the_layer_alone_in_rev-vdW-DF2": {"copies_by_their_bonds": {"Cl to 3 Rh": 3, "Cl to 2 Rh": 3}}, "search": "The learned potential PET-MAD began 18 scans and 40 guesses with the bonds half made, tried tops in 80 further arrangements of the spectators, and refined the lowest. DFT tried 3 of its lowest paths, and a lower one may exist. Moves between sites, of the spectators too, are taken to be faster than the step.", "known_errors": ["Against 15 barriers of small molecules on Ru, Rh, Ir and NiAl, derived from measurements (three are those of functionals that match molecular beams, one of them RPBE), the mean absolute error was 0.41 eV (46% of the mean size) in rev-vdW-DF2, 0.50 (55%) in r²SCAN+rVV10, 0.35 (39%) in optB88-vdW and 0.16 (18%) in RPBE. On average rev-vdW-DF2 put the 7 from the gas 0.56 eV (77%) too low, the 5 splittings on the surface 0.29 eV (31%) too low and the 3 recombinations 0.28 eV (22%) too high. In rev-vdW-DF2, 29 differences between them of over 0.2 eV (0.87 on average) were 58% off, and 86% had the right sign. So rev-vdW-DF2 missed our pass mark (0.2 eV and 25%, with differences under 50% off and 85% right in sign). RPBE met it. Trends between faces are barely tested. No measured case had a halogen, a precursor or a large ligand, or was on Mo or a silicide.", "That check is of clean faces. Among spectators only two values were checked, water's binding among O on Ru and CO's barrier to burning among O on Rh (with 0.44 of a layer, against the measured 0.5), and the mean absolute error was 0.18 eV (20% of the mean size) in rev-vdW-DF2, 0.33 (37%) in r²SCAN+rVV10, 0.18 (21%) in optB88-vdW and 0.27 (30%) in RPBE. These are too few for a pass.", "A lower arrangement may exist. A fragment that is no step's reactant has seldom had such a start.", "Of 161 random states and tops on covered faces, a search twice as long from another seed found one lower by over 0.1 eV for 29 (18%), by 1.12 eV at most, and only a higher one for 25. It found one for 1 of the 2 that had none.", "In 14 random cases with no spin in the narrower cells, VASP's r²SCAN+rVV10 gave the saddles' heights over their two ends within 0.008 eV of this program's on average (1.0% of their mean size), and 0.04 eV at worst."], "outcome": "The top is a saddle that was converged on DFT's forces, with a negative curvature along its mode. DFT relaxations from its two sides gave the structures before and after it. Those could stop at 0.05 eV/Å, so either may be a shelf and no true minimum.", "top_above_the_reactants_eV": {"covered": {"rev-vdW-DF2": 0.12, "r²SCAN+rVV10": 0.23, "optB88-vdW": -0.03, "RPBE": -0.11, "range": "0.34 eV, 278% of their mean size (0.26 eV without RPBE)"}, "clean": {"rev-vdW-DF2": 0.21, "r²SCAN+rVV10": 0.23, "optB88-vdW": 0.18, "RPBE": 0.15}}, "top_above_the_free_molecule_eV": {"covered": {"rev-vdW-DF2": -1.82, "r²SCAN+rVV10": -2.12, "optB88-vdW": -1.58, "RPBE": -1.01, "range": "1.11 eV, 68% of their mean size (0.54 eV without RPBE)", "signs": "agree"}, "clean": {"rev-vdW-DF2": -2.52, "r²SCAN+rVV10": -2.83, "optB88-vdW": -2.33, "RPBE": -2.0}}, "top_above_the_products_eV": {"covered": {"rev-vdW-DF2": 0.51, "r²SCAN+rVV10": 0.69, "optB88-vdW": 0.32, "RPBE": 0.39, "range": "0.37 eV, 77% of their mean size (0.37 eV without RPBE)"}, "clean": {"rev-vdW-DF2": 0.63, "r²SCAN+rVV10": 0.7, "optB88-vdW": 0.53, "RPBE": 0.49}}, "reaction_energy_eV": {"covered": {"rev-vdW-DF2": -0.39, "r²SCAN+rVV10": -0.46, "optB88-vdW": -0.34, "RPBE": -0.5, "range": "0.16 eV, 38% of their mean size (0.12 eV without RPBE)", "signs": "agree"}, "clean": {"rev-vdW-DF2": -0.42, "r²SCAN+rVV10": -0.47, "optB88-vdW": -0.35, "RPBE": -0.34}}, "rise_of_the_top_from_the_clean_face_eV": {"rev-vdW-DF2": 0.7, "r²SCAN+rVV10": 0.71, "optB88-vdW": 0.75, "RPBE": 0.99, "range": "0.29 eV, 37% of their mean size (0.05 eV without RPBE)", "signs": "agree"}, "rates": {"about": "By transition-state theory, at kT/h over the highest in free energy of the top and the two sides, with no tunnelling, diffusion or count of equivalent paths. Where two fragments meet, a constant is per site, and is to be multiplied by both coverages. The adsorbate's atoms vibrate harmonically on a rigid slab, with imaginary modes and those under 50 cm⁻¹ raised to that, which understates the entropy of what is loosely bound. They leave out the layer's own vibrations and the entropy of its arrangements.", "°C": [200, 300, 400], "forward": {"rev-vdW-DF2_zero_point_change_to_the_top_eV": 0.0, "rev-vdW-DF2_prefactor_over_the_top_at_300_°C_per_s": "1.6e+13", "log10_rate_constant_per_s": {"rev-vdW-DF2": [11.8, 12.1, 12.3], "r²SCAN+rVV10": [10.6, 11.2, 11.5], "optB88-vdW": [13.0, 13.1, 13.1], "RPBE": [13.0, 13.1, 13.1], "range": [2.4, 1.9, 1.6], "range_without_RPBE": [2.4, 1.9, 1.6]}}, "backward": {"rev-vdW-DF2_zero_point_change_to_the_top_eV": 0.05, "rev-vdW-DF2_prefactor_over_the_top_at_300_°C_per_s": "1.2e+13", "log10_rate_constant_per_s": {"rev-vdW-DF2": [7.1, 8.2, 8.9], "r²SCAN+rVV10": [5.1, 6.6, 7.6], "optB88-vdW": [8.7, 9.5, 10.1], "RPBE": [7.1, 8.1, 8.9], "range": [3.6, 2.9, 2.5], "range_without_RPBE": [3.6, 2.9, 2.5]}}, "from_the_gas": {"about": "Of an ideal gas that is trapped at every collision, and then either leaves or takes this step, on 15 sites a nm². It assumes a free way to where the path begins, which may be a ready hole in the layer, so the real chance may be orders of magnitude lower.", "collisions_per_site_and_s_at_10_Pa": [22000.0, 20000.0, 18000.0], "log10_chance_per_collision_if_the_way_in_is_free": {"rev-vdW-DF2": [0.0, 0.0, 0.0], "r²SCAN+rVV10": [0.0, 0.0, 0.0], "optB88-vdW": [0.0, 0.0, 0.0], "RPBE": [0.0, 0.0, 0.0], "range": [0.0, 0.0, 0.0], "range_without_RPBE": [0.0, 0.0, 0.0]}}}, "in_rev-vdW-DF2": {"apart": {"BH3*": "B to 5 Rh; H to 1 Rh (×2); H to 2 Rh", "BH2*": "B to 5 Rh; H to 2 Rh; H to 1 Rh", "H*": "H to 2 Rh"}, "along_the_path": {"before": {"eV_against_the_top_on_the_structures_mesh": -0.07, "parting_B1–H2_Å": 1.43, "bonded": "B to 3 Rh; H to 1 Rh (×2)"}, "top": {"eV_against_the_top_on_the_structures_mesh": 0.0, "parting_B1–H2_Å": 2.07, "bonded": "B to 3 Rh; H to 1 Rh (×2)"}, "after": {"eV_against_the_top_on_the_structures_mesh": -0.14, "parting_B1–H2_Å": 2.72, "bonded": "B to 3 Rh; H to 2 Rh; H to 1 Rh"}}, "at_the_top": {"bonds_to_the_slab_Å": {"B1–Rh(s)": [2.1, 2.13, 2.14], "H2–Rh(s)": [1.59], "H4–Rh(s)": [1.66]}, "own_bonds_Å": {"B1–H3": 1.2, "B1–H4": 1.43}, "bader_charge_e": 0.14, "bader_charges_e": {"B1": 0.92, "H2": -0.03, "H3": -0.53, "H4": -0.22}, "work_function_eV": {"the_layer_alone": 5.68, "with_it": 5.66}, "wavenumbers_cm-1": "213i 248 297 334 492 526 593 724 1095 1752 1959 2519", "to_the_nearest_spectators_Å": ["H4–Cl(l) 3.16", "B1–Cl(l) 3.53", "B1–Cl(l) 3.71"], "structure_Å": "B1 0.00 0.00 1.14; H2 -1.42 -1.37 0.53; H3 0.09 -0.54 2.21; H4 -0.71 1.18 1.56; Rh(s) -0.67 -0.74 -0.71; Rh(s) -0.30 1.83 0.08; Rh(s) 1.81 0.16 0.01; Cl(l) -3.77 1.85 1.23; Cl(l) 3.49 0.12 1.66; Cl(l) 1.26 3.49 0.92"}}, "notes": ["Where a top lies below the reactants or the products, the barrier is only the rise to the higher of those."], "doubts": ["The barrier to getting through the layer from the gas has no estimate here, and may be what limits this step."], "run_times": ["a search for a fragment's layers with the learned potential PET-MAD (90 atoms): 3,252 s on 16 vCPUs (AMD EPYC).", "anneals by molecular dynamics, and relaxations with a learned potential, and not DFT (78 atoms): 102 s on one shared H100.", "relaxations with a learned potential, and not DFT (78 atoms): 1 s on one shared H100.", "rev-vdW-DF2 relaxation of a slab in our DFT code, 4 runs (78 atoms): 85 to 139 s each on 16 vCPUs (AMD EPYC).", "rev-vdW-DF2 single point on a slab in our DFT code, with a search for lower electronic states, 3 runs (78 to 82 atoms): 26 to 623 s each on 16 vCPUs (AMD EPYC, Intel Xeon).", "a search for a fragment's poses with the learned potential PET-MAD (76 atoms): 149 s on 16 vCPUs (Intel Xeon).", "a search for a step's saddles with the learned potential PET-MAD, 2 runs (76 to 82 atoms): 617 to 953 s each on 16 vCPUs (AMD EPYC).", "a search for a fragment's poses among spectators with the learned potential PET-MAD (82 atoms): 333 s on 16 vCPUs (AMD EPYC).", "rev-vdW-DF2 search for a saddle and its ends in our DFT code, with the learned potential PET-MAD choosing the steps (82 atoms): 612 s on 16 vCPUs (AMD EPYC).", "r²SCAN+rVV10 single point on a slab in our DFT code, with a search for lower electronic states, 2 runs (78 to 82 atoms): 249 to 507 s each on 16 vCPUs (AMD EPYC, Intel Xeon).", "optB88-vdW single point on a slab in our DFT code, with a search for lower electronic states, 2 runs (78 to 82 atoms): 58 to 74 s each on 16 vCPUs (AMD EPYC).", "RPBE single point on a slab in our DFT code, with a search for lower electronic states, 2 runs (78 to 82 atoms): 47 to 60 s each on 16 vCPUs (AMD EPYC).", "rev-vdW-DF2 force constants of an adsorbate by finite differences in our DFT code (82 atoms): 892 s on 16 vCPUs (Intel Xeon)."]}